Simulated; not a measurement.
{"property": "binding energies and charge levels of a defect pair", "host": "Hf₀.₅Zr₀.₅O₂ in hafnia's polar orthorhombic form, with Hf and Zr in alternate (001) planes", "formula": "HfZrO4", "space_group": "Pc", "defect": "Al on a site of Hf next to Y on a site of Hf", "symbol": "Al_Hf–Y_Hf", "method": "The defects' values and the gaps are calculated by DFT, and not measured. The main ones are the hybrid HSE06's, with PBE0's and r²SCAN's beside them where those were obtained. The program is the DFT code, a plane-wave PAW code, at 420 eV, with one mean-value k-point in each supercell. In every functional the cell is held at r²SCAN's lattice, and the host's sites and the distances between them are r²SCAN's. At each charge r²SCAN relaxed many starts in the small cell (sites, bonds made or broken, spins and random moves), and the best of those in the main cell. HSE06 then relaxed the best few at the charges that might be stable, with further starts where a carrier might settle on one atom. PBE0, whose gap is wider, relaxed HSE06's lowest states again. Charged cells have Kumagai and Oba's correction (Phys. Rev. B 89, 195205), by our own code, with the static permittivity. Band edges are the perfect crystal's in the same functional, a hybrid's from a coarse mesh plus r²SCAN's change to a fine one, and they aren't shifted to the measured gap. As a check of the size, r²SCAN's lowest structures were relaxed again in the large cell. There is no spin–orbit coupling, dispersion term or vibrational energy. Each run's spin is collinear and fixed. Open shells with no net spin were tried only on dangling bonds in a covalent crystal, or where some moments had turned over by themselves. Holes on separate anions were mostly tried only with parallel spins, so their net spin is undecided.", "known_error": "Against 60 measured levels of pairs, most of them in Si and none a deep one in an oxide, this method's HSE06 missed by 0.09 eV on average and by at most 0.42, so close levels or spins may be in the wrong order, and 14 of the 60 came out metastable or at or beyond a band's edge. Against 18 measured binding energies HSE06 missed by 0.21 eV on average and by at most 0.74, nearly always binding too strongly. Other functionals' values weren't checked against measurements. Levels in wide-gap oxides and nitrides are probably less sure, since they move with the share of exact exchange. The large cell moved about 95% of r²SCAN's levels and bindings by 0.09 eV or less, though it tends to move a layered host's further. Searching 61 defects again, with three times the random moves, found a lower state in HSE06 for 5 of them, by 0.2 to 0.5 eV, and at 7 of 183 stable charges.", "definitions": "The two parts are nearest neighbours of their kinds of site, and an interstitial lies beside its partner or on an atom beside it. A binding energy is the separate parts' energy less the pair's, so it's positive where they attract. At a fixed charge the parts share it in the cheapest way that their counted states allow, which may leave a hole (h⁺) or an electron (e⁻) to the crystal. At a given Fermi level each has its own stable charge, and electrons come and go at that level. A neutral defect is the lowest of its neutral state and its charged ones with their carriers given to the crystal, at the band's edge or self-trapped. Each charge has the lowest sites, shape and spin that were found for it, so a level may join states on unlike sites. Levels are thermodynamic. Stable charges, structures and unlabelled values are HSE06's. A level at or just beyond an edge is of a localised state, and may lie inside the real gap, above all where HSE06's is too narrow. Another functional's values are for the same charges, from its own valence band, and may lie outside its own gap. They're left out where no such state was obtained in it, or its lowest isn't counted. A state isn't counted if a carrier has over 30% of its weight spread on the far half of the atoms, so shallow, hydrogen-like levels are missing, and such a donor or acceptor shows as charged across the gap. Nor is one in which the host breaks down at an extreme charge, by joining its anions with more holes than the parts bring or by further atoms leaving their sites, though most that have a milder charge's shape do count, as do most pairs with v_O at +2. Such states weren't searched in full. A state's energy is its cell's less the perfect cell's, with its electrons exchanged at the valence band's top and no reservoir for its atoms. Its nearest atoms are in Å from its middle. An atom's moment is the spin in its share of the cell, which can be a neighbour's dangling bond's. A small v is a vacancy.", "notes_with_values_in_HSE06_unless_they_name_another_method": ["At charges of +5 and above the search is much less sure in this polar host. In HSE06, like defects in polar HfO₂ and Hf₀.₅Zr₀.₅O₂ differed there by up to 2 eV.", "Some of these results are doubtful; see the notes after them."], "band_gap_eV": {"HSE06": 5.58, "PBE0": 6.35, "r2SCAN": 4.47}, "binding_energies": {"at_fixed_charge": [{"reaction": "Al_Hf(0) + Y_Hf(0) → Al_Hf–Y_Hf(0)", "doubt": "Undecided, since in HSE06 it would move by -1.0 eV with the rearranged states that aren't counted.", "binding_eV": {"HSE06": 1.34, "PBE0": 1.34, "r2SCAN": 0.84, "r2SCAN_in_the_large_cell": 0.83}}, {"reaction": "Al_Hf(-1) + Y_Hf(-1) → Al_Hf–Y_Hf(-2)", "binding_eV": {"HSE06": -0.02, "PBE0": -0.02, "r2SCAN": -0.01, "r2SCAN_in_the_large_cell": -0.03}}], "by_fermi_level_in_HSE06": [{"fermi_level": "the host's own trapped hole's", "reaction": "Al_Hf(+1) + Y_Hf(+1) + 2 e⁻ → Al_Hf–Y_Hf(0)", "doubt": "Undecided, since in HSE06 it would move by -0.4 eV with the rearranged states that aren't counted.", "binding_eV": {"HSE06": 1.05}}, {"fermi_level": "mid-gap", "reaction": "Al_Hf(-1) + Y_Hf(-1) → Al_Hf–Y_Hf(-2)", "binding_eV": {"HSE06": -0.02}}, {"fermi_level": "the conduction band's bottom", "reaction": "Al_Hf(-1) + Y_Hf(-1) → Al_Hf–Y_Hf(-2)", "binding_eV": {"HSE06": -0.02}}], "between_neutral_defects_in_HSE06": {"binding_eV": {"HSE06": 1.34}, "with_their_carriers_in_the_crystal": []}}, "stable_charges_in_HSE06": [0, -2], "charge_transition_levels": [{"transition": "(0/-2)", "above_valence_band_eV": {"HSE06": 1.5, "PBE0": 1.88, "r2SCAN": 0.63, "r2SCAN_in_the_large_cell": 0.64}, "below_conduction_band_in_HSE06_eV": 4.09}], "levels_of_metastable_charges_between": [{"transition": "(0/-1)", "above_valence_band_eV": {"HSE06": 1.71, "r2SCAN": 0.65}, "below_conduction_band_in_HSE06_eV": 3.88}, {"transition": "(-1/-2)", "above_valence_band_eV": {"HSE06": 1.29, "r2SCAN": 0.62}, "below_conduction_band_in_HSE06_eV": 4.3}], "parts_alone": {"Al_Hf": {"stable_charges_in_HSE06": [1, 0, -1], "charge_transition_levels": [{"transition": "(+1/0)", "above_valence_band_eV": {"HSE06": 0.5, "PBE0": 0.89, "r2SCAN": -0.1}, "below_conduction_band_in_HSE06_eV": 5.08}, {"transition": "(0/-1)", "above_valence_band_eV": {"HSE06": 1.04, "PBE0": 1.42, "r2SCAN": 0.38, "r2SCAN_in_the_large_cell": 0.37}, "below_conduction_band_in_HSE06_eV": 4.54}]}, "Y_Hf": {"stable_charges_in_HSE06": [1, 0, -1], "charge_transition_levels": [{"transition": "(+1/0)", "above_valence_band_eV": {"HSE06": 0.47, "PBE0": 0.84, "r2SCAN": -0.15, "r2SCAN_in_the_large_cell": -0.12}, "below_conduction_band_in_HSE06_eV": 5.11}, {"transition": "(0/-1)", "above_valence_band_eV": {"HSE06": 0.6, "PBE0": 0.98, "r2SCAN": 0.04, "r2SCAN_in_the_large_cell": 0.05}, "below_conduction_band_in_HSE06_eV": 4.98}]}}, "states": [{"method": "HSE06", "charge": 0, "stable_for_fermi_levels_eV": [0.0, 1.5], "net_spin_μB": 0, "structure": "One O lies between the sites, with 1 O at 1.47 Å, 1 Al at 1.88 Å and 1 Zr at 2.38 Å. One Al lies 0.46 Å from a 7-fold site of Hf, with 6 O at 1.83 to 2.22 Å. One Y lies on a 7-fold site of Hf, with 7 O at 2.14 to 3.00 Å. A 3-fold site of O is empty, 1.00 Å from the O, 2.44 Å from the Al and 2.26 Å from the Y.", "energy_eV": {"HSE06": 27061.223}, "of_which_Kumagai_Oba_correction_eV": 0, "nearest_atoms": ["O 0.88 -0.08 -0.50", "Al 1.05 -1.58 0.61", "Y -1.89 1.33 0.35", "O 2.34 -0.17 -0.50", "O -0.40 -2.36 1.41", "O 2.16 -2.72 1.57", "O 1.42 -0.42 2.07", "O 1.84 -2.62 -0.89", "O -2.63 -0.47 -0.53", "O -3.24 2.43 1.60", "O -1.16 0.29 2.18", "O -0.63 2.58 -1.03", "Zr 0.63 1.38 -2.37", "O -0.49 2.72 1.58", "O -3.44 2.41 -1.02", "O 1.45 -0.32 -3.11", "O 1.95 2.36 -1.02", "O -1.17 0.33 -2.94", "O -0.87 -2.50 -1.13"], "next_state_found": {"method": "HSE06", "higher_by_eV": {"HSE06": 0.12}, "net_spin_μB": 0, "structure": "One Al lies 0.57 Å from a 7-fold site of Hf, with 5 O at 1.82 to 1.96 Å. One Y lies on a 7-fold site of Hf, with 7 O at 2.14 to 3.03 Å. One O lies between the sites, with 1 O at 1.46 Å, 1 Al at 1.85 Å and 1 Zr at 2.54 Å. A 3-fold site of O is empty, 2.48 Å from the Al, 2.27 Å from the Y and 1.14 Å from the O."}}, {"method": "HSE06", "charge": -1, "stable_for_fermi_levels_eV": null, "net_spin_μB": 1, "structure": "One Al lies 0.35 Å from a 7-fold site of Hf, with 6 O at 1.90 to 2.01 Å. One Y lies on a 7-fold site of Hf, with 7 O at 2.14 to 2.56 Å. Those two atoms are 3.97 Å apart. Its largest moments, in μB, are 0.72 on O and 0.25 on O.", "energy_eV": {"HSE06": 27062.93}, "of_which_Kumagai_Oba_correction_eV": 0.356}, {"method": "HSE06", "charge": -2, "stable_for_fermi_levels_eV": [1.5, 5.58], "net_spin_μB": 0, "structure": "One Al lies on a 7-fold site of Hf, with 6 O at 1.90 to 2.06 Å. One Y lies on a 7-fold site of Hf, with 8 O at 2.16 to 3.07 Å. Those two atoms are 3.45 Å apart.", "energy_eV": {"HSE06": 27064.216}, "of_which_Kumagai_Oba_correction_eV": 0.86, "nearest_atoms": ["Al -1.19 1.25 0.07", "Y 1.19 -1.25 -0.07", "O -0.84 2.18 1.69", "O -2.22 2.64 -0.77", "O 0.36 2.15 -0.76", "O -0.54 -0.04 -1.33", "O -0.17 -0.09 1.21", "O -2.69 0.20 1.01", "O 0.30 -3.01 -0.94", "O 1.83 -2.26 1.85", "O 2.36 0.18 -1.40", "O 3.06 -2.31 -0.89", "O 2.56 0.15 1.23", "O -3.18 -0.09 -1.53"]}], "search": {"charges_tried": [-8, -7, -6, -5, -4, -3, -2, -1, 0, 1, 2], "r2SCAN_relaxations_in_the_small_cell": 670, "r2SCAN_relaxations_in_the_main_cell": 68, "HSE06_relaxations": 39}, "host_crystal": {"lattice": "relaxed in r²SCAN", "primitive_cell_Å": ["0.0000 5.0513 0.0000", "-0.0078 0.0000 5.0786", "5.2656 0.0000 -0.0080"], "atoms_Å": ["Hf 0.1747 1.1744 0.0010", "Zr 5.1052 3.8692 2.5347", "Zr 2.4724 1.1821 2.5387", "Hf 2.8075 3.8769 -0.0031", "O 0.6838 2.1651 1.8207", "O 4.5383 2.8609 4.3656", "O 1.9054 2.1904 4.3696", "O 3.3166 2.8862 1.8166", "O 1.2180 4.8622 3.8199", "O 4.0558 0.1906 1.2611", "O 1.4230 4.8608 1.2651", "O 3.8508 0.1891 3.8159"], "static_permittivity_in_r2SCAN_xx_yy_zz": [20.5, 25.8, 24.5], "supercells": {"small": {"atoms": 96, "nearest_image_Å": 10.5}, "main": {"atoms": 144, "nearest_image_Å": 12.5, "matrix": [[-2, 1, -1], [1, -2, -1], [-1, -2, 1]], "k_point": [0.188, 0.187, -0.25]}, "large": {"atoms": 312, "nearest_image_Å": 16}}}, "notes_on_the_results": {"notes_with_values_in_HSE06_unless_they_name_another_method": ["Al_Hf–Y_Hf(0) has more of the host's atoms off their sites than at -2, so its further carriers may be held by the rearranged host as much as by the defect.", "As the cell gives it, Al_Hf–Y_Hf would also take the charge -5 within 0.5 eV of the conduction band. That isn't counted, as those electrons may be the host's own, and so may those of any level as near to that band.", "Al_Hf–Y_Hf(+1) has a state in which atoms of the host have joined or left their sites to take the further holes, which isn't counted. It would lie under the less positive charges for a Fermi level below 0.96 eV.", "Al_Hf–Y_Hf(+2) has a state in which atoms of the host have joined or left their sites to take the further holes, which isn't counted. It would lie under the less positive charges for a Fermi level below 1.25 eV.", "As the cell gives it, Al_Hf would also take the charge -5 within 0.5 eV of the conduction band. That isn't counted, as those electrons may be the host's own, and so may those of any level as near to that band.", "Al_Hf(+1) has a state in which atoms of the host have joined or left their sites to take the further holes, which isn't counted. It would lie under the less positive charges for a Fermi level below 1.34 eV. The state that is given lies 1.14 eV above it.", "Al_Hf(+2) has a state in which atoms of the host have joined or left their sites to take the further holes, which isn't counted. It would lie under the less positive charges for a Fermi level below 1.16 eV.", "As the cell gives it, Y_Hf would also take the charge -5 within 0.5 eV of the conduction band. That isn't counted, as those electrons may be the host's own, and so may those of any level as near to that band.", "Y_Hf(+1) has a state in which atoms of the host have joined or left their sites to take the further holes, which isn't counted. It would lie under the less positive charges for a Fermi level below 0.85 eV. The state that is given lies 0.62 eV above it.", "Y_Hf(+2) has a state in which atoms of the host have joined or left their sites to take the further holes, which isn't counted. It would lie under the less positive charges for a Fermi level below 0.67 eV.", "In HSE06 the host traps a hole by itself, 0.34 eV from the band's edge, so a further one that a defect holds no more than 0.05 eV deeper isn't counted."]}, "run_times": ["search of many r²SCAN relaxations, four at a time, in the small cell, 13 runs (96 atoms): 1,264 to 4,019 s each on 16 vCPUs (AMD EPYC).", "r²SCAN relaxation, in the main cell, 69 runs: 69 to 855 s each on 8 vCPUs (AMD EPYC, Intel Xeon).", "HSE06 band edges, in the primitive cell (12 atoms): 27 s on 32 vCPUs (AMD EPYC).", "r²SCAN band edges, in the primitive cell, 2 runs (12 atoms): 9 to 48 s each on 32 vCPUs (AMD EPYC).", "HSE06 relaxation, in the main cell, 40 runs: 7 to 31 s each on one H100.", "r²SCAN relaxation, in the large cell: 78 s on 32 vCPUs (AMD EPYC).", "r²SCAN relaxation, in the large cell, 4 runs: 7 to 16 s each on one H100.", "PBE0 relaxation, in the main cell, 5 runs: 6 to 9 s each on one H100.", "PBE0 band edges, in the primitive cell (12 atoms): 24 s on 32 vCPUs (AMD EPYC)."]}